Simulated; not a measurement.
{"title": "Co-reactant's ligand exchange, on hydroxylated α-Al₂O₃(0001), with 15.3 bridging OH per nm²: first Al(OMe)₃ monomer binds at O–H and loses OMe as MeOH; and in this step H₂O replaces the grafted group's OMe with OH, releasing MeOH", "sort": "co-reactant's ligand exchange", "process": "Steps of this sort occur in a co-reactant's half-cycle of atomic layer deposition. These molecules and this surface are one of many combinations that were calculated for comparison, and need not be a working process.", "equation": "O–Al(OMe)₂* + H₂O → O–Al(OH)(OMe)* + MeOH", "notation": "A star marks what is bound to the surface. The atoms before a grafted atom count the surface's hydrogens that its ligands have taken, and it may be bonded to more. OMe is methoxo.", "surface": "hydroxylated α-Al₂O₃(0001), with 15.3 bridging OH per nm², carrying the product of O–H* + Al(OMe)₃ → O–Al(OMe)₂* + MeOH. Its Al atom is bonded to one O and two OH of the face's own", "molecules": ["Al(OMe)₃, trimethoxoaluminium", "H₂O, water", "MeOH, methanol"], "series": [{"series": "on several surfaces: first Al(OMe)₃ monomer binds at X–H and loses OMe as MeOH; and in this step H₂O replaces the grafted group's OMe with OH, releasing MeOH", "what_changes": "the surface", "here": "hydroxylated α-Al₂O₃(0001), with 15.3 bridging OH per nm²"}, {"series": "on hydroxylated α-Al₂O₃(0001), with 15.3 bridging OH per nm²: first AlL₃ binds at O–H and loses L as HL; and in this step H₂O replaces the grafted group's L with OH, releasing HL", "what_changes": "the ligand L", "here": "OMe"}], "method": {"slab": "The slab was cut from the bulk crystal, with 4 Al–O₃–Al layers, of which the lowest is held. Each outer Al was replaced by three H. Its back is bare and relaxed. The cell has r²SCAN+rVV10's own lattice constants. For this record DFT relaxed all but the 35 held atoms of the slab's 164 (Al₅₀C₂H₂₆O₈₆), in a periodic cell of 12.58 by 12.58 Å at 120° (1.37 nm²) that is 25 Å high. Any DFT that went into making the slab beforehand, as for its lattice constants, was done in our DFT code, another plane-wave PAW code.", "dft": "Plane-wave PAW DFT in VASP 6.6.1, with a cutoff of 500 eV, the Γ point alone, Gaussian smearing of 0.01 eV and a dipole correction. Each gas is one molecule in a box, at the same cutoff. The PAW datasets are VASP's Al, C_GW_new, H_GW and O_GW_new, whose projectors are applied in real space on slabs. Structures were converged on r²SCAN+rVV10's own forces, to 0.03 eV/Å unless a doubt says otherwise, by our optimiser, in which a learned potential only chooses the next point. Each energy is then a single point from a fresh start, with its total moment held at a whole number. Where a closed shell on a slab had orbitals that polarise easily, or a narrow gap, a start with opposed moments was tried too, and a triplet if that won, if the gap was narrow or, in r²SCAN+rVV10, if one atom had filled and empty levels close together. A molecule with a small gap was tried at other total moments. Other methods began from r²SCAN+rVV10's moments, and on a slab kept an open shell's total. The lowest state is given, and that search can miss a lower one. The values in HSE06-D3(BJ), rev-vdW-DF2 and RPBE are such single points on r²SCAN+rVV10's structures, and not those methods' own minima or saddles. RPBE has no dispersion term, so can put a state that dispersion binds, as it does a large adsorbed molecule, far too high. Short launches in RPBE start each run, seed its spins, and print the charges of r²SCAN+rVV10's orbitals, which they then hold still. Their energies and forces, of which VASP can warn, aren't used.", "search": "Paths were searched with the potential PET-MAD (PET-MAD-S 1.6, learned from r²SCAN without spin), with D3(BJ) added. From 8 choices of reacting atoms it relaxed 197 poses with the bonds half made, tried to climb from 32 of them to saddles, and drove the bonds from 20 other starts, and found 21 paths, repeats included. The choices were of these sorts: at the grafted Al, with the molecule's hydrogen going straight to the OMe; at the grafted Al, with the molecule's proton passed on by an OH bonded to two Al; at the grafted Al, with the molecule's proton passed on by an OH bonded to three Al. A second learned potential made 151 further searches for saddles and relaxed 200 poses of the adsorbed gas. The path that is given began as the second potential's proposal. 8 of the lowest paths were then tried in DFT. The record gives one that runs downhill from the gas if there is one, and otherwise the lowest, preferring those without side reactions. Each saddle has a negative curvature in DFT, and was followed down on both sides. A lower path, or another reaction altogether, may exist. Any barrier between the gas and the path's start wasn't searched for in DFT.", "zero_point_terms": "They are harmonic, from the vibrations of 15 atoms at and around the reacting bonds, with all the others held. Each is for r²SCAN+rVV10's own states, and needn't suit a method whose value is between others. DFT's are from central differences of 0.03 Å, which soften the turning of an X–H, so that a free H₂'s or HF's reads up to about 200i cm⁻¹. "}, "known_errors": ["This sort of step missed our check against measurements. Against 4 measured apparent activation energies, of silanes with silica's OH and of water with Al–CH₃, with zero-point terms added, r²SCAN+rVV10 was off by 0.27 eV on average (31% of their mean size), and too low in 2. On the same structures the error was 0.26 eV (30%) in HSE06-D3(BJ), 0.28 eV (33%) in rev-vdW-DF2, 0.48 eV (56%) in RPBE. Of 5 differences over 0.3 eV between those cases, r²SCAN+rVV10 had the right sign in 3, and was off by 0.45 eV (55%) on average. One reference was measured in supercritical CO₂, and one is our slope through two measured rates. No barrier of a metal precursor, or on a nitride, was checked. As a rough test of energies, one molecule's ligand exchanges in r²SCAN+rVV10 released this share of a whole cycle's measured heat, which includes the film's condensation: 72% for Al₂O₃. These checks, and any counts of repeated searches, are from calculations in our DFT code, another code. On our DFT code's structures for 81 cases, VASP's barriers and energies differed from that code's by a mean 0.016 eV in r²SCAN+rVV10 (1.4% of their mean size), by 0.009 eV or less in HSE06-D3(BJ) and RPBE (under 1%), and by 0.031 eV in rev-vdW-DF2 (3%). In the 38 quickest of 64 cases that were repeated whole, r²SCAN+rVV10's values differed by a median 0.013 eV (1%). But three of those searches ended with another path or site, and had values up to fourfold, or 1.5 eV, apart.", "In 97 random steps of this kind, searched with one potential, a second search with twice the tries found a path more than 0.1 eV lower, or one with no barrier, in 16, where barriers averaged 0.9 eV. Three slower ones hadn't ended, and neither search can find a mechanism that wasn't among its routes.", "In our DFT code, a finer k-mesh moved barriers and reaction energies by under 0.01 eV on average (under 1%), and by 0.17 eV at most.", "Energies are electronic ones, extrapolated to no smearing, with no zero-point, thermal or entropy terms and no spin–orbit coupling. They hold for this slab and coverage, and the slab's size wasn't varied for this case."], "reacting_bonds": {"site_and_mechanism": "at the grafted Al, with the molecule's hydrogen going straight to the OMe", "bonds_to_form": ["H166–O156", "Al154–O165"], "bonds_to_break": ["O165–H166"], "bonds_free_to_break_or_stay": ["Al154–O156"]}, "outcome": "One saddle was found on the path. The path's largest rise is from the path's start to the products apart.", "values": [{"quantity": "barrier", "definition": "The energy of the saddle less that of the path's start.", "eV": {"r²SCAN+rVV10": 0.39, "HSE06-D3(BJ)": 0.4, "rev-vdW-DF2": 0.37, "RPBE": 0.35}, "agreement": "The slab's 3 methods with dispersion span 0.03 eV, or 8% of r²SCAN+rVV10's value.", "zero_point_term_to_add_eV": {"r²SCAN+rVV10": -0.09}}, {"quantity": "saddle's energy from the gas", "definition": "The energy of the saddle less that of the reactants apart. It's negative where the saddle lies below the gas's level.", "eV": {"r²SCAN+rVV10": -0.37, "HSE06-D3(BJ)": -0.23, "rev-vdW-DF2": -0.31, "RPBE": 0.25}, "agreement": "The slab's 3 methods with dispersion agree on the sign, and span 0.14 eV, or 38% of r²SCAN+rVV10's value. RPBE, without dispersion, has the opposite sign to r²SCAN+rVV10.", "zero_point_term_to_add_eV": {"r²SCAN+rVV10": 0.03}}, {"quantity": "reverse barrier", "definition": "The energy of the saddle less that of the path's end.", "eV": {"r²SCAN+rVV10": 0.07, "HSE06-D3(BJ)": 0.09, "rev-vdW-DF2": 0.06, "RPBE": 0.08}, "agreement": "The slab's 3 methods with dispersion span 0.03 eV.", "zero_point_term_to_add_eV": {"r²SCAN+rVV10": -0.1}}, {"quantity": "largest rise", "definition": "Each method's own largest rise from one state to a later one, between the reactants and the products, among the states that it calculated. In r²SCAN+rVV10 it's from the path's start to the products apart.", "eV": {"r²SCAN+rVV10": 0.84, "HSE06-D3(BJ)": 0.7, "rev-vdW-DF2": 0.75, "RPBE": 0.35}, "agreement": "The slab's 3 methods with dispersion span 0.14 eV, or 17% of r²SCAN+rVV10's value.", "zero_point_term_to_add_eV": {"r²SCAN+rVV10": -0.06}}, {"quantity": "adsorption energy", "definition": "The energy of the path's start less that of the reactants apart. It's negative where the gas binds, before it reacts. Only places near the reacting sites were searched.", "eV": {"r²SCAN+rVV10": -0.76, "HSE06-D3(BJ)": -0.63, "rev-vdW-DF2": -0.68, "RPBE": -0.1}, "agreement": "The slab's 3 methods with dispersion agree on the sign, and span 0.13 eV, or 17% of r²SCAN+rVV10's value. RPBE, without dispersion, has the same sign as r²SCAN+rVV10.", "zero_point_term_to_add_eV": {"r²SCAN+rVV10": 0.12}}, {"quantity": "reaction energy", "definition": "The energy of the products apart less that of the reactants apart. It's negative where the step releases energy. The surface after was relaxed from this path's end, and may not be in its lowest form.", "eV": {"r²SCAN+rVV10": 0.08, "HSE06-D3(BJ)": 0.07, "rev-vdW-DF2": 0.07, "RPBE": -0.08}, "agreement": "The slab's 3 methods with dispersion agree on the sign, and span 0.01 eV. RPBE, without dispersion, has the opposite sign to r²SCAN+rVV10.", "zero_point_term_to_add_eV": {"r²SCAN+rVV10": 0.06}}, {"quantity": "reaction energy to the lowest product found", "definition": "The same equation's energy, to the lowest product of a separate search over sites and conformers, which a learned potential proposed and DFT relaxed. No path to that product was calculated. This case's series take this value. Its route or site, before it relaxed: at the grafted Al, with the molecule's proton passed on by an OH bonded to three Al. In it O124 is bonded to H166, Al110, Al103 and Al154; Al154 is bonded to O128, O165, O156, O116 and O124; O165 is bonded to H167 and Al154; H166 is bonded to O124.", "eV": {"r²SCAN+rVV10": -0.04, "HSE06-D3(BJ)": -0.04, "rev-vdW-DF2": -0.03, "RPBE": -0.2}, "agreement": "The slab's 3 methods with dispersion agree on the sign, and span 0.01 eV. RPBE, without dispersion, has the same sign as r²SCAN+rVV10."}, {"quantity": "reaction energy before anything leaves", "definition": "The energy of the path's end less that of the reactants apart.", "eV": {"r²SCAN+rVV10": -0.44, "HSE06-D3(BJ)": -0.32, "rev-vdW-DF2": -0.37, "RPBE": 0.17}, "agreement": "The slab's 3 methods with dispersion agree on the sign, and span 0.12 eV, or 27% of r²SCAN+rVV10's value. RPBE, without dispersion, has the opposite sign to r²SCAN+rVV10.", "zero_point_term_to_add_eV": {"r²SCAN+rVV10": 0.13}}, {"quantity": "desorption energy of what leaves", "definition": "The energy of the products apart less that of the path's end. It includes the surface's relaxation afterwards, and no barrier to it was searched for.", "eV": {"r²SCAN+rVV10": 0.52, "HSE06-D3(BJ)": 0.39, "rev-vdW-DF2": 0.44, "RPBE": -0.25}, "agreement": "The slab's 3 methods with dispersion agree on the sign, and span 0.13 eV, or 25% of r²SCAN+rVV10's value. RPBE, without dispersion, has the opposite sign to r²SCAN+rVV10.", "zero_point_term_to_add_eV": {"r²SCAN+rVV10": -0.07}}], "rate_constants": {"about": "log₁₀ of rates in s⁻¹ over one saddle at one site, by harmonic transition-state theory. Each takes its method's energies, and r²SCAN+rVV10's quantum vibrations of the atoms that the zero-point terms cover, with those under 50 cm⁻¹ raised to that. The spread is that of the methods with dispersion. It isn't the whole error, since tunnelling, other paths, anharmonic motion and the other atoms' entropy are left out. None is given where a barrier is too low for the theory, or from a molecule that the method binds by under 3kT. They haven't been checked against measurements, and aren't rates of growth or etching.", "tables": [{"of": "From the gas over the saddle. It's for a free site and an ideal gas at 1 Torr, and holds while adsorbed molecules mostly desorb again. None is given where they would mostly fill the site. The products lie above this saddle, so the whole step can be far slower.", "rates": [{"celsius": 100, "log10_per_second": {"r²SCAN+rVV10": null, "HSE06-D3(BJ)": 5.0, "rev-vdW-DF2": null, "RPBE": -1.5}}, {"celsius": 200, "log10_per_second": {"r²SCAN+rVV10": null, "HSE06-D3(BJ)": 4.3, "rev-vdW-DF2": null, "RPBE": -0.8}}, {"celsius": 300, "log10_per_second": {"r²SCAN+rVV10": null, "HSE06-D3(BJ)": 3.9, "rev-vdW-DF2": 4.6, "RPBE": -0.3}}, {"celsius": 400, "log10_per_second": {"r²SCAN+rVV10": 4.7, "HSE06-D3(BJ)": 3.7, "rev-vdW-DF2": 4.2, "RPBE": 0.1}, "spread_in_decades": 1.0}]}, {"of": "From the path's start over the saddle. The molecule can desorb instead, so this doesn't rank gases by how readily they react. The products lie above this saddle, so the whole step can be far slower.", "rates": [{"celsius": 100, "log10_per_second": {"r²SCAN+rVV10": 8.8, "HSE06-D3(BJ)": 8.6, "rev-vdW-DF2": 9.0, "RPBE": null}, "spread_in_decades": 0.4}, {"celsius": 200, "log10_per_second": {"r²SCAN+rVV10": 9.7, "HSE06-D3(BJ)": 9.5, "rev-vdW-DF2": 9.8, "RPBE": null}, "spread_in_decades": 0.3}, {"celsius": 300, "log10_per_second": {"r²SCAN+rVV10": 10.2, "HSE06-D3(BJ)": 10.1, "rev-vdW-DF2": 10.4, "RPBE": null}, "spread_in_decades": 0.3}, {"celsius": 400, "log10_per_second": {"r²SCAN+rVV10": 10.6, "HSE06-D3(BJ)": 10.6, "rev-vdW-DF2": 10.8, "RPBE": null}, "spread_in_decades": 0.2}]}]}, "notes": ["HSE06-D3(BJ)'s exact exchange is on VASP's coarser grid (PRECFOCK = Fast). "], "states": {"about": "All of these are r²SCAN+rVV10's, unless a key names another method. An atom's number is its place in the cell, and a bonded neighbour is any atom within about 1.3 times the sum of the covalent radii, which at a saddle can be a mere contact. Energies count from the surface before the step, with any arriving gas far away. An imaginary wavenumber is from DFT's curvature along a direction that the optimiser's model gave, so its size is roughly a lower limit. Stiff vibrations are the harmonic ones above 1300 cm⁻¹, of the atoms around the reacting bonds alone. A slab's gap and edges are those of the whole thin slab at its k-points, surface states and underside included, so they aren't the material's own. Where a molecule has no bound empty level, its LUMO is a state of its box. The dipole is the whole cell's, and is positive where its positive end is on top. Bader's charges are from VASP's smooth valence density, in basins that critic2 found, and in tests lay up to 0.23 e from those of our DFT code (about 6% of Si's, and 10% of H's). ", "in_order": [{"state": "the surface before the step", "is": "a minimum", "lengths_Å": {"Al154–O156": 1.82}, "stiff_vibrations_per_cm": [1469, 1482, 1491, 2925, 2967, 3008, 3578, 3603], "bonded_neighbours_Å": {"Al154": "O128 1.74, O161 1.79, O156 1.82, O116 1.91, O124 2.06", "O156": "C155 1.40, Al154 1.82"}, "bader_charges_e": {"Al154": 2.5, "O156": -1.36}, "gap_eV": {"r²SCAN+rVV10": 4.88, "HSE06-D3(BJ)": 5.63}, "band_edges_from_the_vacuum_eV": {"r²SCAN+rVV10": {"highest_filled": -5.71, "lowest_empty": -0.83}, "HSE06-D3(BJ)": {"highest_filled": -6.5, "lowest_empty": -0.87}}, "dipole_e_Å": 0.44}, {"state": "the arriving gas", "is": "a molecule of H₂O", "lengths_Å": {"O165–H166": 0.96}, "stiff_vibrations_per_cm": [1629, 3778, 3882], "bonded_neighbours_Å": {"O165": "H166 0.96, H167 0.96", "H166": "O165 0.96"}, "bader_charges_e": {"O165": -1.25, "H166": 0.62}, "homo_lumo_gap_eV": {"r²SCAN+rVV10": 7.19, "HSE06-D3(BJ)": 7.95}}, {"state": "the path's start", "is": "a minimum", "energy_eV": -0.76, "lengths_Å": {"H166–O156": 2.26, "Al154–O165": 2.11, "O165–H166": 0.97, "Al154–O156": 1.83}, "bonded_neighbours_Å": {"Al154": "O128 1.77, O161 1.81, O156 1.83, O124 2.03, O116 2.07, O165 2.11", "O156": "C155 1.41, Al154 1.83", "O165": "H166 0.97, H167 1.00, Al154 2.11", "H166": "O165 0.97"}, "bader_charges_e": {"Al154": 2.51, "O156": -1.35, "O165": -1.36, "H166": 0.64, "sum over the atoms from the gas": -0.04}, "gap_eV": {"r²SCAN+rVV10": 4.6, "HSE06-D3(BJ)": 5.36}, "dipole_e_Å": 0.46}, {"state": "the saddle", "is": "a saddle", "energy_eV": -0.37, "lengths_Å": {"H166–O156": 1.16, "Al154–O165": 1.93, "O165–H166": 1.28, "Al154–O156": 2.01}, "angles_deg": {"O165–H166–O156": 142, "Al154–O156–H166": 73, "H166–O165–Al154": 74, "O156–Al154–O165": 72}, "imaginary_wavenumber_per_cm": 640, "bonded_neighbours_Å": {"Al154": "O128 1.77, O161 1.82, O165 1.93, O124 1.95, O156 2.01, O116 2.10, H166 2.00", "O156": "H166 1.16, C155 1.42, Al154 2.01", "O165": "H167 0.97, Al154 1.93", "H166": "O156 1.16, Al154 2.00"}, "bader_charges_e": {"Al154": 2.51, "O156": -1.3, "O165": -1.38, "H166": 0.64}, "gap_eV": {"r²SCAN+rVV10": 4.74, "HSE06-D3(BJ)": 5.53}, "dipole_e_Å": 0.44}, {"state": "the path's end", "is": "a minimum", "energy_eV": -0.44, "lengths_Å": {"H166–O156": 0.99, "Al154–O165": 1.84, "O165–H166": 1.71, "Al154–O156": 2.12}, "bonded_neighbours_Å": {"Al154": "O128 1.78, O161 1.83, O165 1.84, O124 1.95, O156 2.12, O116 2.12", "O156": "H166 0.99, C155 1.44, Al154 2.12", "O165": "H167 0.96, Al154 1.84", "H166": "O156 0.99"}, "bader_charges_e": {"Al154": 2.51, "O156": -1.3, "O165": -1.44, "H166": 0.68}, "gap_eV": {"r²SCAN+rVV10": 4.69, "HSE06-D3(BJ)": 5.46}, "dipole_e_Å": 0.56}, {"state": "the surface after the step", "is": "a minimum", "lengths_Å": {"Al154–O165": 1.79}, "stiff_vibrations_per_cm": [3572, 3692, 3858], "bonded_neighbours_Å": {"Al154": "O128 1.73, O165 1.79, O161 1.82, O124 1.97, O116 2.03", "O165": "H167 0.96, Al154 1.79"}, "bader_charges_e": {"Al154": 2.5, "O165": -1.44}, "gap_eV": {"r²SCAN+rVV10": 4.84, "HSE06-D3(BJ)": 5.61}, "band_edges_from_the_vacuum_eV": {"r²SCAN+rVV10": {"highest_filled": -5.64, "lowest_empty": -0.81}, "HSE06-D3(BJ)": {"highest_filled": -6.47, "lowest_empty": -0.86}}, "dipole_e_Å": 0.48}, {"state": "the leaving gas", "is": "a molecule of CH₄O", "lengths_Å": {"H166–O156": 0.96}, "stiff_vibrations_per_cm": [1366, 1465, 1487, 1499, 2979, 3034, 3107, 3795], "bonded_neighbours_Å": {"O156": "H166 0.96, C155 1.42", "H166": "O156 0.96"}, "bader_charges_e": {"O156": -1.16, "H166": 0.6}, "homo_lumo_gap_eV": {"r²SCAN+rVV10": 6.39, "HSE06-D3(BJ)": 7.04}}]}, "structures": {"about": "Positions in Å of the reacting groups and the atoms that hold them, with the vacuum along +z. The slab is periodic in its plane, so two bonded atoms may be printed a cell apart. The minima and saddles are r²SCAN+rVV10's.", "the path's start": "O116 6.01 5.17 12.67; O124 4.19 7.32 12.66; O128 3.23 4.69 12.56; Al154 4.26 5.58 13.70; C155 4.15 3.58 15.69; O156 4.96 4.27 14.77; H157 3.22 3.22 15.23; H158 4.69 2.71 16.09; H159 3.86 4.21 16.54; O161 2.88 6.15 14.73; O165 5.58 6.83 14.76; H166 6.03 6.18 15.31; H167 6.22 7.19 14.08", "the saddle": "O116 5.99 5.15 12.66; O124 4.18 7.33 12.68; O128 3.24 4.69 12.57; Al154 4.22 5.65 13.67; C155 4.11 3.62 15.86; O156 4.95 4.23 14.89; H157 3.22 3.21 15.36; H158 4.66 2.81 16.36; H159 3.77 4.34 16.60; O161 2.78 6.07 14.72; O165 5.44 6.48 14.92; H166 5.43 5.24 15.21; H167 6.22 6.85 14.47", "the path's end": "O116 5.99 5.13 12.65; O124 4.17 7.34 12.68; O128 3.25 4.69 12.58; Al154 4.22 5.68 13.69; C155 3.72 3.48 15.79; O156 4.73 4.06 14.95; H157 2.89 3.20 15.14; H158 4.12 2.61 16.30; H159 3.36 4.22 16.51; O161 2.75 6.07 14.72; O165 5.41 6.39 14.90; H166 5.25 4.76 15.42; H167 6.14 6.87 14.50"}, "run_times": ["search for the lowest product with the learned potential PET-MAD and D3(BJ), 2 runs (167 to 170 atoms): 912 to 918 s each on 16 vCPUs (AMD EPYC).", "first guesses at the step's saddles with the learned potential PET-MAD and D3(BJ), 2 runs (167 to 170 atoms): 634 to 856 s each on 16 vCPUs (AMD EPYC).", "relaxations with a learned potential, and not DFT, 3 runs (161 to 167 atoms): 38 to 60 s each on one shared H100.", "checks of the proposed structures with the learned potential PET-MAD and D3(BJ), 3 runs (167 to 170 atoms): 58 to 497 s each on 8 vCPUs (AMD EPYC, Intel Xeon).", "r²SCAN+rVV10 relaxation in VASP, with the learned potential PET-MAD choosing the steps (154 atoms): 700 s on 16 vCPUs (AMD EPYC).", "r²SCAN+rVV10 single point in VASP, after a rough start in RPBE, 19 runs (154 to 167 atoms): 278 to 766 s each on 32 vCPUs (AMD EPYC, Intel Xeon).", "r²SCAN+rVV10 relaxation of a molecule in VASP, with the learned potential PET-MAD choosing the steps, 5 runs (3 to 16 atoms): 92 to 5,180 s each on 8 vCPUs (Intel Xeon).", "r²SCAN+rVV10 single point of a molecule in VASP, after a rough start in RPBE, 4 runs (3 to 16 atoms): 86 to 217 s each on 8 vCPUs (AMD EPYC, Intel Xeon).", "r²SCAN+rVV10 relaxation in VASP, with the learned potential PET-MAD choosing the steps, 15 runs (161 to 167 atoms): 324 to 1,410 s each on 32 vCPUs (AMD EPYC, Intel Xeon).", "search for the step's paths with the learned potential PET-MAD and D3(BJ) (167 atoms): 14,796 s on 16 vCPUs (AMD EPYC).", "searches for saddles and their ends with a learned potential, and not DFT, 3 runs (167 atoms): 34 to 534 s each on one shared H100.", "turning groups about their bonds, with no energies: 4 s on 4 vCPUs (AMD EPYC).", "r²SCAN+rVV10 search for saddles and their ends in VASP, with the learned potential PET-MAD choosing the steps (167 atoms): 12,280 s on 32 vCPUs (AMD EPYC).", "rev-vdW-DF2 single point in VASP, after a rough start in RPBE, 6 runs (161 to 167 atoms): 276 to 564 s each on 16 vCPUs (AMD EPYC, Intel Xeon).", "RPBE single point in VASP, after a rough start in RPBE, 6 runs (161 to 167 atoms): 232 to 541 s each on 16 vCPUs (AMD EPYC, Intel Xeon).", "HSE06-D3(BJ) single point in VASP, after a rough start in RPBE, 6 runs (161 to 167 atoms): 747 to 2,079 s each on 32 vCPUs (AMD EPYC).", "rev-vdW-DF2 single point of a molecule in VASP, after a rough start in RPBE, 2 runs (3 to 6 atoms): 31 to 37 s each on 8 vCPUs (AMD EPYC).", "RPBE single point of a molecule in VASP, after a rough start in RPBE, 2 runs (3 to 6 atoms): 16 to 17 s each on 8 vCPUs (AMD EPYC).", "HSE06-D3(BJ) single point of a molecule in VASP, after a rough start in RPBE, 2 runs (3 to 6 atoms): 25 to 32 s each on 8 vCPUs (AMD EPYC).", "r²SCAN+rVV10 force constants by finite differences in VASP, 5 runs (161 to 167 atoms): 5,071 to 12,557 s each on 32 vCPUs (AMD EPYC, Intel Xeon).", "r²SCAN+rVV10 force constants by finite differences in VASP, 2 runs (3 to 6 atoms): 363 to 769 s each on 8 vCPUs (AMD EPYC)."]}